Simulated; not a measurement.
{"material": "amorphous As₁₀Ge₈Se₈₂", "family": "selector and phase-change alloys", "design": {"base": "Se", "second": "Ge", "second_percent": 8, "third": "As", "third_percent": 10, "fourth": null, "fourth_percent": 0}, "nominal_atomic_percent": {"As": 10.0, "Ge": 8.0, "Se": 82.0}, "method": "One cell of this glass, which learned potentials quenched from the melt and DFT then relaxed. One cell's values scatter about the glass's. The melts were cooled under a load, which was chosen to bring six trial glasses near their measured densities. So fast a quench leaves more disorder than a real glass has, and the composition may really crystallise or unmix. VASP then calculated the cells in r²SCAN+rVV10 at one k-point, without spin. A cell counts as relaxed if no force is over 0.15 eV/Å. A learned potential proposes how the ions follow a strain or a field, and directions in which it slides are pinned. That can leave one cell's modulus a fifth too high. The moduli are Voigt's averages, an upper bound. Neighbours are counted within 0.4 Å of the sum of their covalent radii but not across four-membered rings, and their means are over the atoms. The mean bond length averages each kind of bond's median. The formation energy is from the elements' crystals and molecules, whose runs had their own cutoff and k-meshes, with no correction. The electrons' responses are plain r²SCAN's. The spectrum is of independent electrons on a finer mesh, with the empty bands raised by HSE06's shift. Tauc's line is fitted where α is 100,000 to 400,000 per cm. The index is at 1550 nm, from that spectrum alone. The index leaves out the defects' absorption, below the Tauc gap or under 0.25 eV in r²SCAN. A nearly gapless cell's index can be a fifth from the others'.", "check_against_measurements": {"summary": "Against measurements on chalcogenide films and glasses, this method's mean error, and its root-mean-square error in a change, were: density 3% low and 4% (32 cases, and 1 with no value); Young's modulus 14% low and 20% (32 cases); index 7% high and 11% (18 cases); dielectric constant κ 4% high and 24% (8 cases, and 2 with no value); Tauc gap 22% low and 29% (27 cases). Over amorphous materials of all sorts, they were 1% high and 2% for 50 bond lengths, and 1% high and 13% for 53 coordination numbers. Between like materials the Tauc gap did no better than predicting no change. There were too few cases to judge dielectric constant κ. No formation energy or thermal conductivity was compared.", "properties": {"density": {"bar": "met", "least_change_taken_as_resolved": "10%"}, "Young's modulus": {"bar": "missed, with an error in a change of 20%, against a bar of 13% and 44% for predicting no change", "least_change_taken_as_resolved": "22%"}, "refractive index": {"bar": "missed, with an error in a change of 11%, against a bar of 3.5% and 22% for predicting no change", "least_change_taken_as_resolved": "13%"}, "mean bond length": {"bar": "missed, with an error in a change of 2.7% among films, against a bar of 2% and 22% for predicting no change", "least_change_taken_as_resolved": "4%"}, "mean coordination number": {"bar": "missed, with an error in a change of 13% (15% among films), against a bar of 10% and 69% for predicting no change", "least_change_taken_as_resolved": "17%"}}, "failed": {"Tauc gap, between like materials": "an error in a change of 29%, against a bar of 9% and 24% for predicting no change"}}, "atoms_in_the_cell": {"As": 10, "Ge": 8, "Se": 82}, "density_g_per_cm3": 4.189, "youngs_modulus_gpa": 10.983, "mean_coordination": 2.26, "mean_bond_length_angstrom": 2.382, "formation_energy_ev_per_atom": -0.017, "static_dielectric_constant": 8.017, "refractive_index": 2.561, "tauc_gap_ev": 1.797, "bulk_modulus_gpa": 10.612, "shear_modulus_gpa": 4.137, "electronic_dielectric_constant": 6.493, "hse06_gap_between_levels_at_gamma_ev": 1.998, "failures": [], "structure_from_the_learned_potential": {"cubic_cell_side_angstrom": 14.51, "positions_angstrom": {"As": [[14.508, 6.596, 3.904], [0.547, 7.974, 12.277], [3.813, 0.966, 5.035], [3.702, 12.192, 4.618], [7.677, 0.875, 0.867], [9.34, 3.778, 8.078], [3.434, 2.959, 8.557], [9.941, 3.332, 12.221], [10.83, 7.129, 8.714], [5.856, 3.049, 13.907]], "Ge": [[6.349, 4.111, 10.411], [8.379, 9.858, 13.943], [0.371, 4.431, 0.892], [7.906, 12.622, 7.653], [10.311, 4.339, 4.703], [7.73, 7.345, 9.043], [12.688, 5.492, 13.454], [1.893, 3.746, 4.175]], "Se": [[2.721, 4.591, 0.591], [10.382, 5.106, 13.811], [14.471, 3.226, 2.881], [2.833, 14.254, 10.484], [0.813, 0.022, 13.546], [1.706, 9.728, 2.427], [4.243, 3.139, 10.831], [1.793, 4.763, 8.565], [0.91, 4.535, 10.713], [8.212, 13.081, 9.945], [13.725, 13.022, 7.409], [7.436, 12.005, 14.17], [1.369, 12.64, 4.848], [13.653, 13.713, 11.038], [2.065, 6.114, 11.961], [1.752, 5.81, 5.347], [4.84, 8.55, 13.333], [4.784, 7.605, 1.059], [10.773, 1.704, 13.81], [12.916, 7.049, 11.671], [0.539, 8.995, 10.102], [6.769, 14.295, 6.382], [11.84, 9.901, 6.978], [9.026, 7.189, 7.073], [9.622, 11.595, 4.76], [7.114, 10.419, 7.232], [14.018, 12.762, 1.613], [12.215, 4.513, 6.163], [0.656, 14.097, 3.148], [1.742, 1.282, 9.122], [6.959, 4.765, 12.62], [11.041, 9.496, 9.154], [4.914, 6.829, 4.8], [7.899, 6.334, 2.86], [10.22, 10.076, 12.448], [10.754, 1.905, 7.602], [8.443, 3.438, 5.847], [6.766, 8.074, 3.942], [9.957, 13.092, 6.538], [8.882, 13.061, 3.102], [12.215, 13.153, 9.146], [10.23, 14.23, 12.675], [4.498, 13.215, 1.094], [10.715, 3.1, 2.723], [10.086, 6.527, 3.751], [12.719, 6.76, 5.553], [5.081, 11.693, 11.612], [1.731, 1.992, 5.783], [2.85, 0.637, 12.683], [0.132, 9.008, 4.029], [5.9, 13.491, 10.297], [11.964, 1.698, 9.671], [10.918, 13.934, 2.317], [5.747, 6.053, 9.207], [4.519, 14.495, 7.159], [9.284, 9.116, 1.537], [1.014, 12.309, 14.405], [14.003, 10.666, 7.228], [13.687, 6.515, 0.847], [11.77, 3.83, 10.637], [3.813, 10.085, 3.422], [7.06, 8.208, 12.803], [11.576, 1.122, 3.738], [4.557, 7.765, 6.88], [5.628, 0.454, 2.151], [4.0, 3.613, 3.061], [13.933, 3.453, 13.472], [11.213, 10.452, 1.331], [7.696, 2.485, 9.317], [7.057, 9.61, 9.449], [9.369, 6.658, 10.603], [3.945, 10.225, 10.204], [5.818, 11.328, 1.352], [6.823, 0.972, 13.123], [2.599, 6.976, 1.175], [3.444, 11.375, 6.907], [7.414, 3.25, 1.248], [5.114, 2.965, 5.109], [2.669, 9.183, 6.764], [12.203, 12.958, 12.683], [1.665, 10.966, 10.561], [11.942, 9.344, 13.89]]}}, "structure_relaxed_by_dft": {"cubic_cell_side_angstrom": 14.571, "positions_angstrom": {"As": [[0.166, 6.583, 3.944], [0.643, 8.088, 12.4], [3.884, 0.924, 5.202], [3.755, 12.212, 4.643], [6.982, 0.709, 0.905], [9.306, 3.753, 8.056], [3.427, 2.95, 8.73], [10.171, 3.54, 12.005], [10.885, 7.139, 8.526], [5.732, 3.194, 13.876]], "Ge": [[6.421, 4.137, 10.469], [8.518, 9.881, 13.88], [0.394, 4.472, 1.024], [7.973, 12.604, 7.667], [10.439, 4.325, 4.693], [7.777, 7.387, 9.023], [12.809, 5.553, 13.596], [1.986, 3.689, 4.315]], "Se": [[2.756, 4.656, 0.74], [10.464, 5.261, 13.698], [0.053, 3.213, 2.998], [2.902, 14.331, 10.729], [0.678, 0.125, 13.618], [1.647, 9.857, 2.564], [4.296, 3.237, 10.978], [1.717, 4.706, 8.72], [1.035, 4.626, 10.957], [8.293, 13.044, 9.966], [13.742, 13.08, 7.564], [7.834, 12.113, 14.289], [1.426, 12.708, 4.881], [13.565, 13.763, 11.135], [2.242, 6.274, 12.06], [1.791, 5.742, 5.509], [4.889, 8.639, 13.21], [4.942, 7.698, 0.887], [10.6, 1.913, 13.752], [13.125, 7.072, 11.788], [0.514, 9.213, 10.264], [6.839, 14.374, 6.527], [12.061, 9.95, 6.864], [8.959, 7.181, 6.992], [9.549, 11.756, 4.69], [7.059, 10.451, 7.21], [13.989, 12.852, 1.691], [12.309, 4.482, 6.19], [0.678, 14.148, 3.183], [1.75, 1.306, 9.434], [7.168, 4.72, 12.672], [11.111, 9.501, 8.982], [4.906, 6.781, 4.883], [7.962, 6.169, 2.88], [10.432, 9.922, 12.454], [10.857, 1.974, 7.627], [8.557, 3.369, 5.767], [6.708, 7.913, 3.8], [10.041, 13.076, 6.582], [8.716, 13.359, 3.22], [12.175, 13.072, 9.263], [10.143, 14.471, 12.646], [4.443, 12.817, 0.586], [10.876, 3.231, 2.632], [10.164, 6.506, 3.729], [12.846, 6.699, 5.463], [5.172, 11.769, 11.678], [1.803, 1.975, 5.963], [2.845, 0.586, 12.956], [0.205, 8.995, 4.208], [6.023, 13.565, 10.376], [12.017, 1.688, 9.703], [10.627, 14.113, 2.073], [5.801, 6.104, 9.315], [4.599, 14.547, 7.342], [9.257, 9.065, 1.453], [0.778, 12.441, 14.417], [14.186, 10.751, 7.335], [13.747, 6.537, 0.986], [12.214, 3.84, 10.641], [3.783, 10.084, 3.464], [7.127, 8.311, 12.677], [11.729, 1.144, 3.349], [4.625, 7.796, 6.963], [4.729, 0.267, 1.766], [4.102, 3.525, 3.191], [13.99, 3.475, 13.682], [11.147, 10.473, 1.358], [7.597, 2.48, 9.224], [7.043, 9.638, 9.424], [9.517, 6.692, 10.488], [3.936, 10.375, 10.269], [6.163, 11.429, 1.306], [6.475, 1.006, 13.135], [2.795, 7.039, 1.279], [3.511, 11.426, 6.958], [7.093, 3.088, 1.319], [5.223, 2.905, 5.224], [2.755, 9.224, 6.782], [12.079, 13.174, 12.843], [1.666, 11.172, 10.708], [12.088, 9.392, 14.077]]}}, "run_times": ["melt and quench on a learned NEP in LAMMPS, and an anneal on PET-MAD-S 1.6, 6 runs (100 atoms): 1,011 to 1,054 s each on 4 vCPUs (AMD EPYC).", "r²SCAN+rVV10 relaxation in VASP, 6 runs (100 atoms): 544 to 1,049 s each on 16 vCPUs (AMD EPYC).", "r²SCAN response to a field in VASP, with no result: 225 s on 16 vCPUs (AMD EPYC).", "r²SCAN+rVV10 elastic constants in VASP, 6 runs (100 atoms): 768 to 1,596 s each on 16 vCPUs (AMD EPYC, Intel Xeon).", "HSE06 levels in VASP, 4 runs (100 atoms): 187 to 383 s each on 16 vCPUs (AMD EPYC).", "r²SCAN optical spectrum in VASP, 4 runs (100 atoms): 551 to 1,014 s each on 16 vCPUs (AMD EPYC).", "r²SCAN response to a field in VASP, 3 runs (100 atoms): 1,907 to 2,185 s each on 16 vCPUs (AMD EPYC, Intel Xeon).", "r²SCAN+rVV10 force constants in VASP, 3 runs (100 atoms): 606 to 774 s each on 16 vCPUs (AMD EPYC)."]}